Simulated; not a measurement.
{"formula": "Ba2ZrS4", "space_group": "I4/mmm", "property": "relaxed structure and ground state", "method": {"name": "r²SCAN+rVV10", "program": "dft", "in_general": "The crystal is relaxed with density functional theory in a plane-wave PAW code, using r²SCAN+rVV10, with spin. That is r²SCAN, a meta-GGA functional, with the nonlocal rVV10 term for dispersion forces. DFT starts from a learned potential's guess (PET-MAD or PET-OMat) where that lies near the starting structure, and from the starting structure too where the guess goes far. A few collinear magnetic orders are tried wherever a moment survives, and the relaxation keeps the starting symmetry unless such an order lowers it. All this is at 0 K, for perfectly ordered crystals, without zero-point energy, spin–orbit coupling or a Hubbard U."}, "values": {"volume_Å3_per_atom": 27.69, "density_g_per_cm3": 4.23, "formation_energy_eV_per_atom": -2.249, "cohesive_energy_eV_per_atom": 5.5, "band_gap_eV": 0.89, "least_direct_gap_eV": 1.04, "magnetic_order": "none"}, "structure": {"cell": {"a": 4.959, "c": 15.761}, "sites": [["Ba", "4e", 0, 0, 0.3582], ["Zr", "2a", 0, 0, 0], ["S", "4c", 0, 0.5, 0], ["S", "4e", 0, 0, 0.1636]], "relaxed_in": "r²SCAN+rVV10", "starting_structure": "a calculated one from the Materials Project", "before_relaxation": {"space_group": "I4/mmm", "cell": {"a": 4.989, "c": 15.881}, "sites": [["Ba", "4e", 0, 0, 0.3582], ["Zr", "2a", 0, 0, 0], ["S", "4c", 0, 0.5, 0], ["S", "4e", 0, 0, 0.1627]]}}, "notes_on_the_results": {"notes": ["Relaxed Ba₂ZrS₄: space group I4/mmm, 7 atoms in the primitive cell, 27.69 Å³ per atom, 4.23 g/cm³", "Neighbours: Ba has 9 S (1 at 3.07, 4 at 3.34 and 4 at 3.52 Å). Zr has 6 S (4 at 2.48 and 2 at 2.58 Å) [ZrS₆ octahedron]. S1 has 2 Zr at 2.48 Å (180° apart) and 4 Ba at 3.34 Å. S2 has 1 Zr at 2.58 Å and 5 Ba (1 at 3.07 and 4 at 3.52 Å).", "Formation energy: −2.249 eV per atom, from bcc Ba (space group Im-3m), ω-Zr (space group P6/mmm, lower in r²SCAN+rVV10 than its usual form) and orthorhombic S₈ (space group Fddd).", "Magnetism: no moments survive from a start with parallel spins.", "Band gap (r²SCAN+rVV10): 0.89 eV, indirect, from the zone-boundary point k = (0.5, 0.5, 0) to Γ. The least direct gap is 1.04 eV, at Γ. Here k is in the reciprocal axes of the conventional cell."]}, "run_times": {"this_calculation": ["r²SCAN+rVV10 single point, 3 runs (7 atoms): from 10 s (256 k-points) to 12 s (75 k-points, spin-polarised) on 4 vCPUs (AMD EPYC), summing to 32 s.", "r²SCAN+rVV10 relaxation (7 atoms, 100 k-points, 5 steps): 16 s on 4 vCPUs (AMD EPYC).", "r²SCAN+rVV10 single point with band energies, 2 runs (7 atoms, 147 k-points): 8 s (bands at 7 k-points) and 15 s (bands at 66 k-points) on 4 vCPUs (AMD EPYC).", "Together these used 4.7 vCPU-minutes."]}}